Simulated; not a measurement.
{"series": "Films of IrSn (space group P6_3/mmc) with diffuse faces", "what_changes": "the face and the current's direction", "about": "These values are gathered from the members' own records, and the series may have further members that aren't given here. A pair of members is compared in the methods that have both. The methods disagree on it if two put it in opposite orders, each by more than any stated margin, and it's otherwise too close to tell if one is within that margin. Signs are counted likewise. A percentage is null where the mean size is within the margin. Agreement between methods doesn't show that they're right.", "quantities": [{"quantity": "the resistivity at 10 nm and 295 K, in µΩ cm", "methods_and_checks": ["Plane-wave PAW DFT, on perfect crystals, each at its functional's own 0 K lattice. Each film or square line is a flawless single crystal at 295 K, with the bulk's bands, and with walls that are assumed to scatter every electron diffusely. Grain boundaries, liners, surface states and confinement are left out, so the narrowest widths only show that model's limit. It's solved in the relaxation-time approximation, in which each state takes the transport time of the nearest patch of the Fermi surface in the bulk's full Boltzmann solution for scattering by phonons. A mean is over 192 evenly spread orientations, as for long grains in series. This model passed its lab check on elemental metals' films. With diffuse faces the main method differed from 16 measured rises in resistivity of thin single-crystal films, of 6 elemental metals and nearly all from one laboratory, by 39% on average (12 too low), where our limit for passing is 50%, and gave about half of the one magnet's. It differed from 12 less certain values by a factor of 1.5 on average. An earlier study of this model missed a stricter limit on more films. Lines are unchecked. No compound has a firm check. The indices count a conventional cell whose a, b and c are 3.99, 3.99 and 5.63 Å."], "members": [{"member": "(0001), with the current along [11-20]", "r²SCAN": 13.3, "PBEsol": 13.0, "RPBE": 14.2, "r²SCAN with spin–orbit coupling": 15.1}, {"member": "(0001), with the current at right angles to [11-20]", "r²SCAN": 13.3, "PBEsol": 13.0, "RPBE": 14.2, "r²SCAN with spin–orbit coupling": 15.1}, {"member": "(10-10), with the current along [-12-10]", "r²SCAN": 13.8, "PBEsol": 13.6, "RPBE": 14.7, "r²SCAN with spin–orbit coupling": 16.0}, {"member": "(10-10), with the current at right angles to [-12-10]", "r²SCAN": 25.7, "PBEsol": 25.0, "RPBE": 26.5, "r²SCAN with spin–orbit coupling": 31.2}, {"member": "(11-20), with the current along [0001]", "r²SCAN": 25.4, "PBEsol": 24.7, "RPBE": 26.2, "r²SCAN with spin–orbit coupling": 30.8}, {"member": "(11-20), with the current at right angles to [0001]", "r²SCAN": 12.1, "PBEsol": 11.9, "RPBE": 13.1, "r²SCAN with spin–orbit coupling": 14.3}, {"member": "(10-11), with the current along [-12-10]", "r²SCAN": 13.2, "PBEsol": 13.0, "RPBE": 14.2, "r²SCAN with spin–orbit coupling": 15.3}, {"member": "(10-11), with the current at right angles to [-12-10]", "r²SCAN": 20.9, "PBEsol": 20.4, "RPBE": 21.7, "r²SCAN with spin–orbit coupling": 25.4}], "agreement": {"margin": 0.2, "all methods": {"on_each_member's_sign": {"agree": 8, "disagree": 0}, "on_each_pair's_order": {"agree": 25, "disagree": 0, "too_close_to_tell": 3}}, "PBEsol against r²SCAN": {"on_each_member's_sign": {"agree": 8, "disagree": 0}, "on_each_pair's_order": {"agree": 25, "disagree": 0, "too_close_to_tell": 3}, "mean_difference": -0.387, "mean_absolute_difference_as_percent_of_the_mean_size": 2.3, "mean_absolute_difference_in_changes_between_members_as_percent_of_their_mean_size": 3.8}, "RPBE against r²SCAN": {"on_each_member's_sign": {"agree": 8, "disagree": 0}, "on_each_pair's_order": {"agree": 25, "disagree": 0, "too_close_to_tell": 3}, "mean_difference": 0.887, "mean_absolute_difference_as_percent_of_the_mean_size": 5.2, "mean_absolute_difference_in_changes_between_members_as_percent_of_their_mean_size": 1.5}, "r²SCAN with spin–orbit coupling against r²SCAN": {"on_each_member's_sign": {"agree": 8, "disagree": 0}, "on_each_pair's_order": {"agree": 25, "disagree": 0, "too_close_to_tell": 3}, "mean_difference": 3.19, "mean_absolute_difference_as_percent_of_the_mean_size": 18.5, "mean_absolute_difference_in_changes_between_members_as_percent_of_their_mean_size": 28.5}}}]}